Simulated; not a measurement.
{"film": "Mo", "face": "Mo(110)", "precursor": "MoOCl4", "co_reactants": ["H2"], "about": "A calculated cycle of thermal atomic layer deposition (ALD), in growth on one face of the film itself, so it says nothing of nucleation on another material. Its values are calculated, and use a measurement only where they say so. The precursor and the process may never have been tried, and volatility wasn't calculated. * marks an adsorbed species, (g) a gas and (s) a solid. Formulas show which atoms are joined, and no multiple bonds.", "caveat": "In rev-vdW-DF2's tests of this slab with Cl, CO and an adatom, a finer k-mesh than the energies' moved an energy of adsorption by up to 0.03 eV (1.5%), a wider cell (where the site was the same) by 0.02 eV (0.8%), and more held layers by 0.02 eV (0.9%), where the percentages are of those energies' mean size.", "series": ["Thermal ALD on Mo(110) with H2, in which the metal's precursor changes", "Thermal ALD on Mo(110) from MoOCl4, in which the co-reactant changes", "Thermal ALD from MoOCl4 and H2, in which the film or its face changes"], "conditions": "MoOCl4 at 10 Pa for 2 s, then H2 at 100 Pa for 10 s, each followed by 5 s in vacuum.", "method": {"slab": "The slab was cut from the crystal at rev-vdW-DF2's lattice (a = 3.149 Å), and is 6.7 Å thick, with its lowest 50% of atoms held.", "dft": "Plane-wave PAW DFT in our DFT code. Each adsorbed fragment and each step was calculated alone on a slab about 11 to 14 Å wide. Learned potentials proposed poses and paths, and rev-vdW-DF2 gave the structures and the adsorbates' harmonic vibrations. r²SCAN+rVV10, optB88-vdW and RPBE are single points on those. optB88-vdW is close kin to rev-vdW-DF2, so their agreement shows little. RPBE has no dispersion, and can leave a molecule unbound on those structures, which acts as a false barrier to its landing, so its kinetics means little for bulky precursors.", "network": "The steps were listed by rule: the loss of each ligand, the scissions of small fragments, chosen transfers of H and of ligands, and the ways to volatile products. A step outside that list may be faster. A metal complex or silane that any of our cycles doses is taken only in the pose in which it lands, even where a step makes it on the face. Some have a form that is lower by 0.2 to about 2 eV, so such a step can be far too slow.", "rates": "Harmonic transition-state theory, on the adsorbates' own modes less a saddle's lowest, with those under 50 cm⁻¹ raised to that, and ideal gases with their full entropy. There's no tunnelling, and equivalent paths count once. Diffusion and a molecule's landing in its adsorbed state are assumed to have no barrier. An atom joins or leaves a solid, with no barrier, as a bare adatom. On a flat face a lone one usually lies well above the solid, so the last ligand may leave more easily at a real step or island. A metal atom can also do so with one of the face's O, as at a kink, and in a further run with one halogen. Either can give etching, which may or may not be real. Where DFT's layers of a compound film's own elements, or of Al or Zn, gather into islands, atoms also pass straight between those and the solids, which can speed etching as well as growth, though a step's values are a lone adatom's. Other atoms first have to leave theirs.", "simulation": "Our own mean-field rate equations, with 15 sites a nm² and nothing fitted to measurements, ran from the clean face for up to 100 cycles. Residues can go on building up for thousands, so even a growth that isn't marked as still changing may later fall, or stop. By-products never return, one with a metal, Si or B but no C or H leaves no faster than its vapour pressure in that functional allows (where it isn't also a reactant, and the calculated solids and 100 Pa of O2 can make it up; RPBE's is often many powers of ten above the others', and can give false etching), and the face keeps its structure. In a cycle, residues stay on top and block the face, and a solid that their chemical potentials favour is only noted. The precursor was also run by itself, on the steps that all its cycles on this face share, and once more with its metal's carbides, nitrides, oxides and phosphides free to grow and one atomic layer of the film within reach. Any carbon of its own can also become graphite, with no barrier, in a third such run, and in no other. In those three its own O, and its N except on a nitride, are crowded as its other fragments are. No other solid has a surface of its own, so the model can miss the growth of an oxide that ends a real window. The cycles ended sooner only where they repeated exactly, or were very slow to integrate. Any others are marked as still changing if their deposit varied by over 5% plus 0.005 atoms a nm² in the last 30, unless they swing. A swing's mean can depend on the time steps. Bare foreign adatoms that are under 1e-20 a site name no solid, unless the face also holds islands of them, or bare carbon chains.", "crowding": "A fragment's binding weakens as in DFT's layers of it, or of one with the same two or more atoms other than H, and steeply beyond the densest, which a small cell can make too sharp for a large ligand. Any other, and NH3, is raised by the layer's spreading pressure times its van der Waals footprint, and if it's volatile by at most its binding. Any attraction in DFT's layers is left out, unless single atoms gather into islands. A gas with a calculated vapour pressure counts as volatile above 1e-4 Pa, a sharp switch that can itself start or stop the growth. Only this cycle's own layers lend their curves, so another cycle on this face may crowd the same fragment differently. A molecule that may lie on top of the layer takes almost no room, so one that evaporates slowly can pile up past a layer. A metal complex's saddle is raised as its reactants are, and any other by the mean of its two sides. There are no hydrogen bonds between unlike species, so NH3 and H2O are hindered too much. In 5678 of our rev-vdW-DF2 calculations of a fragment or a saddle in a layer of another, made after this rule was chosen, the mean rise was 0.52 eV, and 0.80 eV by this rule, whose mean error was 0.50 eV (77% of the rises' mean size). 40% of those layers were of O, CO, Cl or F, and 75% on pure metals. A full layer can jam, since a step's products need their whole size in it, which can give a false lack of growth. Growth can be very sensitive to those sizes: making one residue 7% smaller cut one cycle's a hundredfold, and giving fragments that differ only in H their own sizes, in place of one, moved some onsets by over 200 K, in several functionals alike. The model also assumes that H crowds only H, that bare metal atoms crowd only each other, that a co-reactant's own O, N, halogen, Si, B, Al or Zn species crowd only each other (but for O beside a halide or oxide precursor), and that all the rest crowd each other. In DFT's layers those groups do crowd each other. The assumption stands in for a real layer's defects and for reactions on top of it, so the groups' amounts can add up to more than a real face holds. One further run has a single group."}, "checks_against_measurements": ["This model missed our pass mark against published processes (70% of each outcome right, and temperatures within 50 K, better than guessing their median and 75% in order). So did an earlier version, whose cases guided its changes. It ran at its own doses, on flat faces, and is fitted to no case, but wasn't built blind to any. Growth counted, self-limited or not, at any temperature that the paper tried, unless one foreign solid stayed favoured. The figures are rev-vdW-DF2's. Its new cases are too few for a pass. Of 6 processes that grew the metal, it grew it in 3, but all of those are just old cases with one more dose. In 6 that grew an oxide or a nitride, it grew no metal, but nothing else either. For 7 precursors, its temperatures of decomposition were a mean 219 K from the published ones (42% of the absolute temperature; +162 K with its sign), or 120 K (23%; +40 K) if their carbon can become graphite, against 85 K for guessing their median. Many of the published ones are only upper bounds, and one is disputed. On the old cases, which are no test of the changes, it grew the metal in 19 of the 24 that did (RPBE in 4, and rev-vdW-DF2 in 2 if every adsorbate crowds every other), and wrongly in 3 of the 11 that didn't. It was off by 78 K (16%; +58 K) in 18 lowest reported temperatures of growth, against 47 K for guessing, and by 267 K (50%; +255 K) in 8 of decomposition, or 126 K (24%; +37 K) with graphite, against 86 K. Temperatures outside 50 to 650 °C count as those ends, and without graphite 9 of the 15 precursors didn't decompose below 650 °C. Most of the processes that grew the metal burn the ligands of Ru, Rh or Ir, and none confirms the model's growth from a chloride, or of a silicide or an aluminide.", "Against the tabulated enthalpies of 26 whole reactions of 12 precursors (halides, carbonyls and RuO₄), for each molecule of precursor, the mean absolute error was 1.57 eV (47% of the mean size) in rev-vdW-DF2, 1.59 (47%) in r²SCAN+rVV10, 1.94 (57%) in optB88-vdW and 1.76 (52%) in RPBE. Every one was too far uphill in every method, so the methods' spread doesn't show this error. VASP repeated three of them in all but RPBE, and was a further 0.05 to 0.36 eV uphill (2% to 13% of the error). In rev-vdW-DF2, 93 differences between them of over 0.3 eV (5.1 on average) were 15% off, and 95% had the right sign. So rev-vdW-DF2 missed our pass mark (0.5 eV and 15%). For 3 that burn two precursors' ligands, the mean absolute error was 5.53 eV (8.9% of the mean size) in rev-vdW-DF2, 4.46 (7.1%) in r²SCAN+rVV10, 5.67 (9.1%) in optB88-vdW and 4.88 (7.8%) in RPBE. So rev-vdW-DF2 missed our pass mark (the same).", "Against 15 barriers of small molecules on Ru, Rh, Ir and NiAl, derived from measurements (three are those of functionals that match molecular beams, one of them RPBE), the mean absolute error was 0.41 eV (46% of the mean size) in rev-vdW-DF2, 0.50 (55%) in r²SCAN+rVV10, 0.35 (39%) in optB88-vdW and 0.16 (18%) in RPBE. On average rev-vdW-DF2 put the 7 from the gas 0.56 eV (77%) too low, the 5 splittings on the surface 0.29 eV (31%) too low and the 3 recombinations 0.28 eV (22%) too high. In rev-vdW-DF2, 29 differences between them of over 0.2 eV (0.87 on average) were 58% off, and 86% had the right sign. So rev-vdW-DF2 missed our pass mark (0.2 eV and 25%, with differences under 50% off and 85% right in sign). RPBE met it. Trends between faces are barely tested. No measured case had a halogen, a precursor or a large ligand, or was on Mo or a silicide.", "Against 9 binding energies of H, O and small molecules on Ru, Rh and Ir, derived from measurements, the mean absolute error was 0.33 eV (29% of the mean size) in rev-vdW-DF2, 0.49 (43%) in r²SCAN+rVV10, 0.33 (29%) in optB88-vdW and 0.29 (25%) in RPBE. In rev-vdW-DF2, all of them were too strong. RPBE's error is mostly that of NH₃ and two alkanes, which it binds too weakly or not at all. In rev-vdW-DF2, 7 differences between them of over 0.2 eV (0.61 on average) were 25% off, and 100% had the right sign. So rev-vdW-DF2 missed our pass mark (0.2 eV and 25%, with differences under 50% off and 85% right in sign). Trends between faces are barely tested. No measured case had a halogen, a precursor or a large ligand, or was on Mo or a compound."], "this_network": {"fragments": 25, "steps": {"with a saddle": 29, "with no saddle on their lowest proposed path": 3, "with an estimated top": 2, "dropped, since a fragment of theirs falls apart by itself": 4, "left out for want of a value": 1}, "layers": 4, "left_out": ["MoCl* + H* → Mo* + HCl*"]}, "how_steps_are_given": "Each functional's list is the reaction energy and the barrier (electronic, in eV), and log10 of the rate constant per second at 200, 300 and 400 °C. All are for the bare face, and count from reactants that lie apart, so crowding changes them. A rate is the constant times each reactant's coverage, and a landing's is for one site at its dose's pressure. The bonds and the prefactor are rev-vdW-DF2's, and the prefactor goes with the electronic barrier at 300 °C. The lists of fastest steps rank only scissions, chosen transfers and desorption, and not additions or most other reverse steps, which may be faster.", "cycle": {"simulation": "rev-vdW-DF2's at 400 °C", "outcome": "no growth of Mo, with solid MoO2 favoured", "route": "A closed route for one unit of film, which doesn't run at any useful rate. It's pieced together from the commonest steps in any of that simulation's cycles, with a preference for taking up a co-reactant and for ordinary by-products.", "net": {"reaction": "MoOCl4(g) + 3 H2(g) → Mo(s) + 4 HCl(g) + H2O(g)", "electronic energy, and free energy at 200, 300 and 400 °C with each gas at 1 bar, in eV": {"rev-vdW-DF2": [0.8, 0.15, -0.02, -0.19], "r²SCAN+rVV10": [0.69, 0.04, -0.13, -0.3], "optB88-vdW": [1.15, 0.51, 0.33, 0.17], "RPBE": [0.68, 0.03, -0.14, -0.3]}, "agreement": "The functionals disagree on the sign at 300 °C, where they differ by up to 0.47 eV, or 303% of its mean size.", "by_other_methods": {"about": "Enthalpy at 298 K, partly from measurement. The gases and the solid's free atoms are in each method, in Gaussians, with rev-vdW-DF2's vibrations. The atoms condense by their elements' measured enthalpies of sublimation (CRC Handbook, 2000), and a compound forms from its elements in rev-vdW-DF2. It has no spin–orbit coupling, whose lowering of a heavy atom would put deposition further downhill. No rate or simulation uses it. Against the tabulated enthalpies of 12 reductions of gaseous halides and oxides by H₂, the mean absolute error was 0.46 eV (20% of the mean size) in ωB97M-V, 0.55 (23%) in ωB97M(2) and 0.35 (15%) in CCSD(T). So ωB97M-V missed our pass mark (0.5 eV and 15%). On the 26 reactions by which the slabs' methods were checked, the mean absolute error was 0.72 eV (21% of the mean size) in ωB97M-V, 0.85 (25%) in ωB97M(2) and 0.32 (9.4%) in CCSD(T). On the 3 that burn ligands, the mean absolute error was 1.68 eV (2.7% of the mean size) in ωB97M-V, 1.68 (2.7%) in ωB97M(2) and 0.32 (2.1%) in CCSD(T) (on the 1 that gave a value). No scored case had Rh or Ir.", "enthalpy_at_25_°C_eV": {"CCSD(T)": -0.89, "ωB97M-V": -1.28, "ωB97M(2)": -0.41}}}, "doses": [{"dose": "MoOCl4", "sum": "MoOCl4(g) + 4 H* → Mo(s) + 4 HCl(g) + O*", "steps": [{"step": "MoOCl4(g) → MoOCl4*", "rev-vdW-DF2": [-6.07, 0.0, 3.7, 3.7, 3.6], "r²SCAN+rVV10": [-6.79, 0.0, 3.7, 3.7, 3.6], "optB88-vdW": [-5.98, 0.0, 3.7, 3.7, 3.6], "RPBE": [-3.88, 0.0, 3.7, 3.7, 3.6]}, {"step": "MoOCl4* → MoCl4* + O*", "note": "In DFT further bonds parted beyond its top.", "rev-vdW-DF2": [-1.16, 0.16, 10.8, 11.0, 11.2], "r²SCAN+rVV10": [-1.18, 0.18, 10.5, 10.8, 11.0], "optB88-vdW": [-1.22, 0.12, 11.1, 11.4, 11.5], "RPBE": [-1.12, 0.12, 11.1, 11.3, 11.5], "bonds_at_the_saddle": "Mo–O 2.56 Å", "log10_prefactor": 12.4}, {"step": "MoCl4* → MoCl2* + 2 Cl*, with no saddle by assumption", "note": "Many starts of MoCl4* fell apart as they relaxed on the learned potential PET-MAD, so the simulation lets it split and rejoin with no saddle, beside any path that has one. DFT didn't test that.", "reaction_energy_eV": {"rev-vdW-DF2": -0.99, "r²SCAN+rVV10": -0.95, "optB88-vdW": -0.99, "RPBE": -1.17}}, {"step": "MoCl2* → MoCl* + Cl*", "rev-vdW-DF2": [0.04, 0.38, 8.8, 9.5, 10.0], "r²SCAN+rVV10": [-0.01, 0.35, 9.1, 9.8, 10.2], "optB88-vdW": [0.06, 0.4, 8.6, 9.3, 9.9], "RPBE": [0.11, 0.49, 7.7, 8.6, 9.2], "bonds_at_the_saddle": "Mo–Cl 2.88 Å", "log10_prefactor": 12.8}, {"step": "MoCl* → Mo* + Cl*", "rev-vdW-DF2": [-0.3, 0.09, 11.7, 11.9, 12.0], "r²SCAN+rVV10": [-0.32, 0.08, 11.8, 12.0, 12.1], "optB88-vdW": [-0.28, 0.09, 11.7, 11.9, 12.0], "RPBE": [-0.19, 0.14, 11.2, 11.5, 11.6], "bonds_at_the_saddle": "Mo–Cl 2.72 Å", "log10_prefactor": 12.7}, {"step": "Mo* → Mo(s)", "reaction_energy_eV": {"rev-vdW-DF2": -1.12, "r²SCAN+rVV10": -1.18, "optB88-vdW": -1.03, "RPBE": -0.99}}, {"step": "H* + O* → OH*", "times": "4", "rev-vdW-DF2": [1.12, 1.76, -4.9, -1.6, 0.7], "r²SCAN+rVV10": [1.17, 1.86, -5.9, -2.5, 0.0], "optB88-vdW": [1.12, 1.82, -5.4, -2.1, 0.3], "RPBE": [1.11, 1.74, -4.6, -1.4, 0.8], "bonds_at_the_saddle": "O–H 1.16 Å", "log10_prefactor": 13.9}, {"step": "Cl* + OH* → HCl* + O*", "times": "4", "note": "Its lowest proposed path had no saddle. Any further barrier is the height of a pose on that path over the lowest one.", "rev-vdW-DF2": [1.37, 1.37, 1.0, 3.4, 5.0], "r²SCAN+rVV10": [1.51, 1.51, -0.5, 2.2, 4.0], "optB88-vdW": [1.35, 1.35, 1.2, 3.6, 5.2], "RPBE": [1.16, 1.16, 2.9, 4.9, 6.3], "log10_prefactor": 15.4}, {"step": "HCl* → HCl(g)", "times": "4", "rev-vdW-DF2": [0.36, 0.36, 10.5, 11.1, 11.4], "r²SCAN+rVV10": [0.43, 0.43, 9.8, 10.4, 10.9], "optB88-vdW": [0.37, 0.37, 10.4, 11.0, 11.3], "RPBE": [-0.06, 0.0, 13.0, 13.1, 13.1], "log10_prefactor": 14.2}]}, {"dose": "H2", "sum": "3 H2(g) + O* → H2O(g) + 4 H*", "steps": [{"step": "H2(g) → H2*", "times": "3", "rev-vdW-DF2": [-0.4, 0.0, 5.8, 5.7, 5.7], "r²SCAN+rVV10": [-0.49, 0.0, 5.8, 5.7, 5.7], "optB88-vdW": [-0.35, 0.0, 5.8, 5.7, 5.7], "RPBE": [-0.21, 0.0, 5.8, 5.7, 5.7]}, {"step": "H2* → 2 H*, with no saddle by assumption", "times": "3", "note": "Many starts of H2* fell apart as they relaxed on the learned potential PET-MAD, so the simulation lets it split and rejoin with no saddle, beside any path that has one. DFT didn't test that.", "reaction_energy_eV": {"rev-vdW-DF2": -1.01, "r²SCAN+rVV10": -1.13, "optB88-vdW": -0.99, "RPBE": -0.95}}, {"step": "H* + O* → OH*", "times": "2", "values": "as above"}, {"step": "2 OH* → H2O* + O*", "rev-vdW-DF2": [0.32, 0.55, 8.0, 8.9, 9.5], "r²SCAN+rVV10": [0.41, 0.61, 7.4, 8.4, 9.1], "optB88-vdW": [0.34, 0.58, 7.7, 8.6, 9.2], "RPBE": [0.06, 0.52, 8.4, 9.2, 9.7], "bonds_at_the_saddle": "O–H 1.19 Å, H–O 1.23 Å", "log10_prefactor": 13.7}, {"step": "H2O* → H2O(g)", "rev-vdW-DF2": [0.68, 0.68, 8.4, 9.4, 10.2], "r²SCAN+rVV10": [0.79, 0.79, 7.2, 8.5, 9.3], "optB88-vdW": [0.69, 0.69, 8.3, 9.4, 10.1], "RPBE": [0.29, 0.29, 12.5, 12.9, 13.1], "log10_prefactor": 15.4}]}]}, "competing_reactions": {"fastest_steps_of_each_reactant_and_ligand": {"MoOCl4*": [{"step": "MoOCl4* → MoOCl2* + 2 Cl*, with no saddle by assumption", "note": "Many starts of MoOCl4* fell apart as they relaxed on the learned potential PET-MAD, so the simulation lets it split and rejoin with no saddle, beside any path that has one. DFT didn't test that.", "reaction_energy_eV": {"rev-vdW-DF2": -1.42, "r²SCAN+rVV10": -1.4, "optB88-vdW": -1.46, "RPBE": -1.45}}, {"step": "MoOCl4* → MoOCl3* + Cl*", "rev-vdW-DF2": [-1.06, 0.0, 12.2, 12.2, 12.2], "r²SCAN+rVV10": [-1.11, 0.0, 12.3, 12.3, 12.3], "optB88-vdW": [-1.06, 0.0, 12.3, 12.3, 12.3], "RPBE": [-0.89, 0.0, 12.3, 12.3, 12.3], "bonds_at_the_saddle": "Mo–Cl 2.58 Å", "log10_prefactor": 12.3}, {"step": "MoOCl4* → MoCl4* + O*", "values": "as above"}, {"step": "MoOCl4* → MoOCl4(g)", "rev-vdW-DF2": [6.07, 6.07, -46.6, -35.5, -27.7], "r²SCAN+rVV10": [6.79, 6.79, -54.3, -41.8, -33.1], "optB88-vdW": [5.98, 5.98, -45.6, -34.7, -27.0], "RPBE": [3.88, 3.88, -23.3, -16.2, -11.3], "log10_prefactor": 17.9}], "H2*": [{"step": "H2* → 2 H*", "rev-vdW-DF2": [-1.01, 0.07, 12.9, 12.9, 13.0], "r²SCAN+rVV10": [-1.13, 0.05, 13.0, 13.1, 13.1], "optB88-vdW": [-0.99, 0.09, 12.7, 12.8, 12.8], "RPBE": [-0.95, 0.07, 12.9, 12.9, 12.9], "bonds_at_the_saddle": "H–H 1.02 Å", "log10_prefactor": 13.5}, {"step": "H2* → H2(g)", "rev-vdW-DF2": [0.4, 0.4, 10.5, 11.1, 11.6], "r²SCAN+rVV10": [0.49, 0.49, 9.5, 10.3, 10.9], "optB88-vdW": [0.35, 0.35, 11.0, 11.6, 11.9], "RPBE": [0.21, 0.21, 12.6, 12.8, 13.0], "log10_prefactor": 14.7}]}, "the_precursor_alone": {"about": "One dose and purge of the precursor on the clean face at 400 °C, in rev-vdW-DF2's simulation.", "gases_given_off_less_taken_up_per_nm2": {"MoOCl4(g)": -16, "MoCl4(g)": 13, "Cl2(g)": 4.3, "MoOCl3(g)": 1.4, "MoO2Cl2(g)": 0.037}, "left_on_each_nm2": {"O*": 14}, "doubt": "For its gases to leave at 400 °C, the model's crowding has to weaken their binding: MoCl4's by at least 3.1 eV, Cl2's by at least 3.7 eV and MoOCl3's by at least 2.6 eV. On a real face they may stay, or react in another way.", "one_of_its_routes": "MoOCl4(g) → MoCl4(g) + O*", "steps": [{"step": "MoOCl4(g) → MoOCl4*", "values": "as above"}, {"step": "MoOCl4* → MoCl4* + O*", "values": "as above"}, {"step": "MoCl4* → MoCl4(g)", "rev-vdW-DF2": [5.74, 5.74, -42.1, -31.6, -24.3], "r²SCAN+rVV10": [5.91, 5.91, -43.9, -33.1, -25.5], "optB88-vdW": [5.64, 5.64, -41.0, -30.7, -23.5], "RPBE": [3.59, 3.59, -19.2, -12.7, -8.2], "log10_prefactor": 18.9}]}, "by_thermodynamics": {"about": "Each reactant's most favourable overall reaction by itself or with the film, whatever its rate, among the calculated solids and this network's gases, by rev-vdW-DF2's free energy at 300 °C.", "MoOCl4": {"reaction": "3/2 Mo(s) + MoOCl4(g) → 2 MoCl2(s) + 1/2 MoO2(s)", "electronic energy, and free energy at 200, 300 and 400 °C with each gas at 1 bar, in eV": {"rev-vdW-DF2": [-2.94, -1.76, -1.53, -1.3], "r²SCAN+rVV10": [-3.42, -2.24, -2.01, -1.78], "optB88-vdW": [-3.24, -2.06, -1.83, -1.6], "RPBE": [-1.34, -0.16, 0.08, 0.31]}, "agreement": "The functionals disagree on the sign at 300 °C, where they differ by up to 2.09 eV, or 153% of its mean size."}, "H2": "none"}, "decomposition_in_the_gas": {"method": "Single points in Gaussian bases in our DFT code, on PBE0-D3(BJ) structures, for the single steps that a search with the learned potential OrbMol-v2 found likeliest. Saddles have transition-state theory's rates, and bonds that break without one a ceiling, from rejoining at every collision. The rates are for 10 Pa of the vapour in 100 Pa of N2, and are forward ones alone, so less is lost where the products rejoin. Surfaces, chains and routes of several steps aren't counted, and can be far faster. Against 5 measured rates of silanes' and aluminium alkyls' eliminations at high pressure, the rates were off by a mean factor of 18.1 in ωB97M-V, 19.8 in PBE0-D3(BJ) and 86.0 in r²SCAN-D4. As free-energy barriers, in ωB97M-V, 8 differences between them of over 0.2 eV (0.68 on average) were 29% off, and 100% had the right sign. So ωB97M-V missed our pass mark (tenfold, with differences under 50% off and 85% right in sign). No transition metal's rate was checked, nor the slowing at low pressure. These rates aren't in the simulation.", "MoOCl4": {"fastest_at_400_°C": "MoOCl4 → MoOCl3 + Cl", "log10 of a ceiling on the calculated channels' forward rate per second at 200, 300 and 400 °C": {"ωB97M-V": [-3.8, -0.9, 1.0], "PBE0-D3(BJ)": [-5.6, -2.3, -0.1], "r²SCAN-D4": [-8.2, -4.3, -1.8], "ωB97M(2)": [-5.7, -2.4, -0.2], "CCSD(T)": [-4.7, -1.6, 0.4]}}, "H2": {"fastest_at_400_°C": "H2 → 2 H", "log10 of a ceiling on the calculated channels' forward rate per second at 200, 300 and 400 °C": {"ωB97M-V": [-39.8, -31.6, -25.8], "PBE0-D3(BJ)": [-38.0, -30.1, -24.5], "r²SCAN-D4": [-39.4, -31.3, -25.6], "ωB97M(2)": [-39.8, -31.6, -25.8], "CCSD(T)": [-40.2, -31.9, -26.1]}}}}, "simulated_growth": {"about": "Simulated every 25 °C. Growth is the metal's atoms a nm² in the last cycle, and counts from 0.15. It's unlimited, as in chemical vapour deposition, if it's over 30 or if a dose of the precursor by itself still deposits over a quarter as much after 200 to 1,900 s of it, on the shared steps, which lack any traps or routes that this cycle's add. That deposit may then still be changing, by tenfold or more. What one reactant deposits otherwise is named at about that share, and etching is a net loss of the metal. Such rates assume an endless supply of gas. Self-limited growth needn't be saturated, since the cycle may clear the residues that stop a reactant by itself. A window is where growth is self-limited, the metal's share of the deposit is within 9 at.% of the film's, the precursor doesn't go on depositing with its residues, and no foreign solid is named. One is named only if it's favoured at the end of every dose (in unlimited growth, of the precursor's), among the elements and the incomplete set of compounds, nearly all binary, that were calculated. The face also has to hold over one atom a nm² of each of its foreign elements, even if only in whole ligands, so a solid may be favoured within a window too. Of several, the one that gains most for each of its atoms is named, though another may be more stable. All four functionals put every checked deposition from a halide, a carbonyl or RuO4 too far uphill, by about half of its enthalpy's mean size, so a lack of growth, or etching, may be false even where they agree.", "doubt": "Near or below the simulated amounts of O*, DFT's layers rebuild the face or react, so their saturation is unsure, and a real face may go on reacting.", "rev-vdW-DF2": {"outcomes": {"50 to 100 °C": "no growth of Mo, with solid MoCl2 favoured", "125 to 425 °C": "no growth of Mo, with solid MoO2 favoured", "450 to 650 °C": "no growth of Mo"}, "°C": [100, 150, 200, 250, 300, 350, 400], "Mo in a cycle": [0, 0, 0, 0, 0, 0, 0], "Mo from the precursor alone": [0, 0, 0, 0, 0, 0, 0], "at_400_°C_where_the_cycles_give_no_growth": {"left_on_each_nm2": {"O*": 14}}}, "r²SCAN+rVV10": {"outcomes": {"50 to 425 °C": "no growth of Mo, with solid MoO2 favoured", "450 to 650 °C": "no growth of Mo"}, "°C": [100, 150, 200, 250, 300, 350, 400], "Mo in a cycle": [0, 0, 0, 0, 0, 0, 0], "Mo from the precursor alone": [0, 0, 0, 0, 0, 0, 0], "at_400_°C_where_the_cycles_give_no_growth": {"left_on_each_nm2": {"O*": 14}}}, "optB88-vdW": {"outcomes": {"50 to 100 °C": "no growth of Mo, with solid MoCl2 favoured", "125 to 500 °C": "no growth of Mo, with solid MoO2 favoured", "525 to 650 °C": "no growth of Mo"}, "°C": [100, 150, 200, 250, 300, 350, 400], "Mo in a cycle": [0, 0, 0, 0, 0, 0, 0], "Mo from the precursor alone": [0, 0, 0, 0, 0, 0, 0], "at_400_°C_where_the_cycles_give_no_growth": {"left_on_each_nm2": {"O*": 14}}}, "RPBE": {"outcomes": {"50 to 375 °C": "no growth of Mo, with solid Mo4O11 favoured", "400 to 625 °C": "no growth of Mo", "650 °C": "etching"}, "°C": [100, 150, 200, 250, 300, 350, 400], "Mo in a cycle": [0, 0, 0, 0, 0, 0, 0], "Mo from the precursor alone": [0, 0, 0, 0, 0, 0, 0], "at_400_°C_where_the_cycles_give_no_growth": {"left_on_each_nm2": {"O*": 14}}}, "rev-vdW-DF2, if every adsorbate crowds every other": {"50 to 100 °C": "no growth of Mo, with solid MoCl2 favoured", "125 to 475 °C": "no growth of Mo, with solid MoO2 favoured", "500 to 650 °C": "no growth of Mo"}, "rev-vdW-DF2, if a metal atom can join or leave the film with one halogen, as at a kink": {"50 to 100 °C": "no growth of Mo, with solid MoCl2 favoured", "125 to 425 °C": "no growth of Mo, with solid MoO2 favoured", "450 to 650 °C": "no growth of Mo"}}, "one_simulated_cycle": {"about": "Cycle 3 of rev-vdW-DF2's simulation at 400 °C, on each nm². Only the largest amounts are given.", "doses": [{"dose": "MoOCl4", "gases_given_off_less_taken_up": {"MoOCl4(g)": -0.03, "MoCl4(g)": 0.029}, "left_after_its_purge": {"O*": 14}}, {"dose": "H2", "gases_given_off_less_taken_up": {"H2(g)": -0.029, "H2O(g)": 0.029}, "left_after_its_purge": {"O*": 14}}]}, "simulated_window_up_to_400_°C": {"rev-vdW-DF2": "none", "r²SCAN+rVV10": "none", "optB88-vdW": "none", "RPBE": "none", "agreement": "No functional has one.", "rev-vdW-DF2, if every adsorbate crowds every other": "none", "rev-vdW-DF2, if the steps whose tops weren't found have no barrier": "none", "rev-vdW-DF2, if a metal atom can join or leave the film with one halogen, as at a kink": "none"}}